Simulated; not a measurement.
{"formula": "Al2(CN2)3", "space_group": "R-3c", "property": "point defect", "of": {"defect": "Al vacancy"}, "method": {"name": "HSE06 supercell at one k-point, with the atoms held where r²SCAN left them after a search in PBEsol, and corrected for its size", "program": "VASP 6.6.1, with our DFT code for the band gap and the permittivities, and pydefect 0.10.1 for the correction", "known_error": "This sort of defect wasn't checked systematically, but donors' levels deeper than 0.1 eV were 0.3 eV from measured ones on average, and anion vacancies' 0.5 eV; it binds localised holes less deeply than our study in r²SCAN, by up to 2 eV in the widest gaps."}, "notes": ["Charges from +3 to −3 were calculated, in a supercell of 88 atoms whose images lie 10.9 Å apart. There, at one mean-value k-point, away from Γ, VASP relaxed 51 defect structures with PBEsol, and then, with r²SCAN, the best at each charge that the defect held. A relaxation stops, often at its first step in the second functional, once it is predicted to gain under 4 meV more in the first or 8 meV in the second, and that gain is counted. One that runs out of steps may have up to 50 meV left. The size correction (after Kumagai and Oba) uses a static permittivity of 5.9 to 14.1 by axis.", "At a charge of −1 or above, the vacancy's holes can bond the anions around it in many ways. So further starting structures brought those anions together, or moved one towards the empty site. The most promising new structures, if any, were also relaxed in r²SCAN, and count where it finds them clearly lower. A still lower one isn't ruled out.", "Only the nearest neighbours are listed, so longer bonds may be left out.", "The remaining notes are on the crystal's structure and ground state.", "The gap in r²SCAN is typically 20 to 30% too narrow, by our tests."], "caution": "Some of these results are doubtful; see the notes after them.", "values": {"host_band_gap_eV": 4.17, "stable_charges": null, "transition_levels": [{"charges": "+1/-1", "above_valence_band_eV": null, "below_conduction_band_eV": null}, {"charges": "-1/-3", "above_valence_band_eV": 1.89, "below_conduction_band_eV": 2.28}]}, "structure": {"cell": {"a": 5.429, "c": 27.472}, "sites": [["Al", "12c", 0, 0, 0.1652], ["C", "18e", 0.3137, 0, 0.25], ["N", "36f", 0.001, 0.3874, 0.54]], "relaxed_in": "r²SCAN", "starting_structure": "a calculated one from the Alexandria database"}, "ground_state": {"method": "r²SCAN", "program": "our DFT code", "energy_above_hull_meV_per_atom": 70, "magnetic_order": "none"}, "notes_on_the_results": {"notes": ["VASP then ran HSE06 on three of the defect's structures and on the perfect cell, with the atoms held. Those are the states that were stable in r²SCAN or might become so. The valence-band top is the perfect cell's highest level, moved by r²SCAN's step from its k-point to the true top, and the gap of 4.2 eV is HSE06's by our DFT code.", "A hybrid can put a charge's structures and spins in another order than r²SCAN does, and tends to favour bonds between anions. So any other one that r²SCAN had relaxed was to be repeated too, if by r²SCAN's differences of energy it would come within 0.2 eV of being stable in HSE06, within 0.5 eV at a charge that HSE06 hadn't yet run, or within 0.8 eV where it has more such bonds than r²SCAN's choice. That added five runs, at a charge of +1, 0, −1 and −2. By those, the charge of −1 comes out stable too. Five further states at a charge of +2 and 0 were left out, since r²SCAN holds their carriers only loosely. One of them is probably stable all the same.", "As the Fermi level rises through the gap, the defect's charge seems to go from +1 to −1, then −3. (+1/−1) isn't settled: at a charge of 0, its hole might trap itself in so polar a crystal, and no distortion that would trap it was calculated. Whatever that state's energy, the charges +1 and −1 cross 0.96 eV above the valence-band top and 3.22 eV below the conduction-band bottom, so the acceptor level is at least that deep. The charge of +1 may not be stable at all, since the state at a charge of 0 may lie lower. (−1/−3) lies 1.89 eV above the valence-band top and 2.28 eV below the conduction-band bottom. It takes more than one electron at once (negative U), and there the charge −2 lies 0.15 eV higher.", "Counting from the valence-band top, the study from r²SCAN's energies, in the same gap, has (+1/−2) unsettled at 0.95 eV; (−2/−3) at 2.55 eV. That study's energy at a charge of −2 isn't plain r²SCAN's, whose self-interaction tends to spread a carrier. The trapped hole's energy is taken from its orbital, as calculated in the same structure without that carrier. Not all of that study's levels are settled.", "At a charge of −3, its 6 nearest N (at first 1.98 to 2.04 Å away) move about 0.3 Å outwards. At a charge of −1, one N atom nearby moves 1.0 Å, and then has 1 C at 1.24 Å and 1 N at 1.45 Å, while one other N atom moves 0.6 Å. At a charge of +1, one N atom nearby moves 1.8 Å, into the empty site, and then has 2 N at 1.28 to 1.35 Å.", "At a charge of +1, HSE06 leaves a force of 1.4 eV/Å, net of any in the perfect cell, on an atom, so that state might gain up to some tenths of an eV by relaxing. With self-interaction taken out, the study in r²SCAN traps a hole 2.55 eV from the valence-band top, at a charge of −2. Methods can differ by half an eV or more on such a carrier, even on one structure.", "HSE06 often makes so wide a gap too narrow, by a few tenths of an eV or, in the widest, by over 2 eV, so levels may lie further from one edge or both than is given, and one just inside the true gap may be missed."]}, "run_times": {"this_property": ["Our DFT code, r²SCAN single point (22 atoms, 49 k-points): 4 s on 4 vCPUs (AMD EPYC 9R45).", "Our DFT code, HSE06 single point with band energies (22 atoms, 25 k-points, bands at 2 k-points): 28 s on 16 vCPUs (AMD EPYC).", "Our DFT code, r²SCAN single point with band energies (22 atoms, 108 k-points, bands at 4 k-points): 8 s on 4 vCPUs (AMD EPYC).", "Our DFT code, r²SCAN DFPT Γ-point phonons, permittivity and Born charges with their ground state (22 atoms, 49 k-points, further k-points of its own for the field's response): 25 s on 16 vCPUs (AMD EPYC).", "pydefect, finite-size charge corrections, 70 runs: 1 to 4 s each on 4 vCPUs, summing to 2.6 min.", "Its runs, timed or not, include those on the perfect crystal, and the semilocal search for the defect's structures."]}}